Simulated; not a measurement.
{"formula": "K3GdF6", "space_group": "P2_1/c", "property": "the optical frequencies, with the atoms that move in each", "method": {"name": "lattice dynamics at Γ, starting from the crystal as relaxed in HSE06", "program": "our DFT code", "as_run": ["Our DFT code calculated the vibrations at Γ by perturbation theory in HSE06, for the relaxed crystal, in its magnetic order. The force constants come from a coarser k-mesh than usual, on which soft polar vibrations come out too soft."], "in_general": "The harmonic frequencies at the zone centre of the primitive cell are calculated in the ground state's own method and magnetic order, for a metal or an insulator. They leave out the longitudinal shift, anharmonicity and the rest of the zone, so they can't show that a crystal is stable. Against 15 or more crystals' measurements, r²SCAN's and HSE06's highest frequency was typically 2 or 3% off, more if soft. Our DFT code gives the force constants, or VASP the forces on displaced atoms, from which our own scripts take them. The scripts impose the crystal's symmetry and the acoustic sum rule, and find the modes."}, "notes": ["Our DFT code calculated the vibrations at Γ by perturbation theory in HSE06, for the relaxed crystal, in its magnetic order. The force constants come from a coarser k-mesh than usual, on which soft polar vibrations come out too soft."], "caution": "Some of these results are doubtful; see the notes after them.", "values": {"lowest_optical_vibration_at_Γ_in_cm⁻¹": null, "highest_vibration_at_Γ_without_the_longitudinal_shift_in_cm⁻¹": null}, "structure": {"cell": {"a": 6.393, "b": 6.647, "c": 11.059, "beta": 124.06}, "sites": [["K", "2a", 0, 0, 0], ["K", "4e", 0.2235, 0.051, 0.7412], ["Gd", "2d", 0.5, 0, 0.5], ["F", "4e", 0.1674, 0.1778, 0.4499], ["F", "4e", 0.249, 0.7305, 0.4206], ["F", "4e", 0.3971, 0.0687, 0.2759]], "relaxed_in": "HSE06", "starting_structure": "a calculated one from the Materials Project"}, "notes_on_the_results": {"notes": ["This tool's values are printed only as calculated, and are too unsure to count as results. It has a soft vibration that may be polar, which may need a finer k-mesh than is used for a cell of this size.", "Optical vibrations at Γ in cm⁻¹, each with the element that has the largest share of its kinetic energy: 17 (58% F), 27 (49% F), 34 (62% F), 52 (82% F), 65 (56% Gd), 66 (81% F), 68 (45% Gd), 73 (73% K), 87 (69% F), 89 (60% K), 94 (64% F), 94 (81% K), 96 (52% K), 98 (91% K), 101 (72% F), 104 (69% K), 107 (76% K), 115 (47% F), 121 (84% K), 127 (77% F), 129 (48% K), 133 (60% K), 138 (67% K), 139 (70% K), 141 (52% F), 143 (62% K), 146 (54% K), 149 (56% F), 151 (50% K), 155 (43% F), 156 (44% F), 160 (68% K), 173 (81% F), 173 (74% F), 183 (58% F), 185 (92% F), 195 (54% F), 200 (99% F), 204 (54% F), 209 (72% F), 209 (86% F), 210 (100% F), 214 (96% F), 224 (79% F), 233 (99% F), 332 (86% F), 336 (84% F), 338 (84% F), 346 (100% F), 353 (83% F), 356 (100% F), 357 (100% F), 359 (84% F), 369 (81% F), 382 (99% F), 449 (100% F), 452 (100% F). In a polar crystal these are the transverse frequencies.", "The lowest frequency is too near zero to tell whether the crystal would distort, since for such a vibration a real one under 20 cm⁻¹ can't be told from an imaginary one.", "Each element's frequency in cm⁻¹, if one of its atoms moved in every primitive cell, all in step, with the other atoms held, as a root mean square over sites and directions: K 127, Gd 169 and F 243. The root mean square of all the frequencies at Γ, with the three acoustic ones as zero, is 208 cm⁻¹."]}, "run_times": {"this_calculation": ["Our DFT code, HSE06 DFPT Γ-point phonons with their ground state (20 atoms, 12 k-points, spin-polarised): 51 min on 32 vCPUs (AMD EPYC)."]}}